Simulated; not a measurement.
{"formula": "AgIO3", "space_group": "Pbca", "property": "an insulator's quasiparticle gap, as photoemission measures it", "method": {"name": "G₀W₀, starting from the crystal as relaxed in r²SCAN+rVV10", "program": "dft", "settings": {"start": "PBE"}, "as_run": ["G₀W₀ from PBE, by the DFT code, on the structure that r²SCAN+rVV10 relaxed in the DFT code, with the screening's full dependence on frequency and without spin–orbit coupling or phonons."], "by_quantity": ["band gap, least direct gap: G₀W₀ from PBE"], "in_general": "One step of many-body perturbation theory corrects a starting functional's band edges for screened exchange and correlation. Excitons, phonons and spin–orbit coupling, which usually lower absorption edges, are left out. Started from r²SCAN it averaged 0.1 eV above 24 simple solids' measured gaps, and started from HSE06 0.3, scattering by 0.2. Those tests extrapolated the basis, where this calculation takes the DFT code's correction for it, and their errors needn't hold where compact d or f levels form a band edge. The DFT code calculates the quasiparticle levels. Our own scripts extrapolate them in k-points, apply the DFT code's correction for the incomplete basis, interpolate the corrections onto the crystal's denser bands, and for heavy atoms may estimate spin–orbit coupling from its effect in r²SCAN.", "caveats": ["One step of GW depends on its start. From PBE it usually leaves gaps too narrow, most with shallow filled d levels, or where it more than doubles PBE's gap."]}, "notes": ["G₀W₀ from PBE, by the DFT code, on the structure that r²SCAN+rVV10 relaxed in the DFT code, with the screening's full dependence on frequency and without spin–orbit coupling or phonons."], "caution": "Some of these results are doubtful; see the notes after them.", "values": {"band_gap_by_G₀W₀_from_PBE_in_eV": 4.1, "least_direct_gap_by_G₀W₀_from_PBE_in_eV": 4.15, "excess_of_the_least_direct_gap_over_the_band_gap_by_G₀W₀_from_PBE_in_eV": 0.04}, "structure": {"cell": {"a": 5.367, "b": 7.411, "c": 15.127}, "sites": [["Ag", "8c", 0.2399, 0.1543, 0.2109], ["I", "8c", 0.2243, 0.5969, 0.9189], ["O", "8c", 0.0133, 0.7099, 0.4137], ["O", "8c", 0.0164, 0.5778, 0.0878], ["O", "8c", 0.1719, 0.0968, 0.8037]], "relaxed_in": "r²SCAN+rVV10", "starting_structure": "a calculated one from the Materials Project"}, "notes_on_the_results": {"notes": ["Band gap by G₀W₀: 4.10 eV, indirect, from a point near k = (0, 0.3, 0) to Γ. At their nearest, the two edges' k-points lie 0.25 Å⁻¹ apart. The least direct gap is 4.15 eV, at Γ. Other k-points, in another valley or along a flat band, lie so near an edge in energy that whether the gap is direct is too close to tell. Taken at face value, the valence band is 0.04 eV lower at Γ than at a point near k = (0, 0.3, 0). Here k is in the reciprocal axes of the conventional cell.", "In PBE, G₀W₀'s two edge states lie 2.34 eV apart. With bare exact exchange in place of PBE's exchange and correlation they would lie 11.6 eV apart, so screening takes back 7.5 eV. The quasiparticles' weights Z are 0.74 at the top and 0.79 at the bottom.", "Convergence: 18 k-points, with the screening and the empty bands cut off at 100 eV, give an unconverged 3.63 eV between the final edge states. Extrapolating the mesh, from 6 and 18 points, changes that by 0.00 eV. The DFT code's own correction for the incomplete basis, taken from two further runs on that finer mesh, one without it and one with it and with the program's own choice of bands and screening cutoff, changes those states' separation by +0.47 eV. The numerical error is about ±0.25 eV, mostly from the basis. That error's share from the basis isn't measured for this crystal, but is taken as 40% of the correction, and at least 0.25 eV.", "The compact d levels of Ag converge very slowly with the basis in GW, so where they form a band edge, the gap rests on the DFT code's correction for that basis, and may be off by a few tenths of an eV. Spin–orbit coupling narrows r²SCAN's gap by 0.05 eV."], "on_the_method": {"caveats": ["The compact d levels of Ag converge very slowly with the basis in GW, so where they form a band edge, the gap rests on the DFT code's correction for that basis, and may be off by a few tenths of an eV.", "The numerical error is about ±0.25 eV, mostly from the basis. That error's share from the basis isn't measured for this crystal, but is taken as 40% of the correction, and at least 0.25 eV."], "uncertainty_of_the_calculation": {"band gap": "0.25 eV"}}}, "run_times": {"this_calculation": ["G₀W₀@PBE quasiparticle energies with their ground state (40 atoms, 6 k-points, 1,582 bands, 100 eV screening cutoff): 30 min on 16 vCPUs (Intel Xeon).", "G₀W₀@PBE quasiparticle energies with their ground state (40 atoms, 18 k-points, 1,582 bands, 100 eV screening cutoff): 40 min on 60 vCPUs (AMD EPYC).", "G₀W₀@PBE quasiparticle energies without the basis correction, with their ground state (40 atoms, 18 k-points, 1,582 bands, 100 eV screening cutoff): 3.1 min on 16 vCPUs (Intel Xeon).", "G₀W₀@PBE quasiparticle energies with the basis correction, with their ground state (40 atoms, 18 k-points, 1,026 bands, 100 eV screening cutoff): 3.1 min on 16 vCPUs (Intel Xeon).", "r²SCAN+rVV10 single point with band energies (40 atoms, 18 k-points, bands at 7 k-points): 30 s on 16 vCPUs (Intel Xeon).", "r²SCAN single point (40 atoms, 18 k-points): 33 s on 4 vCPUs (AMD EPYC).", "r²SCAN single point (40 atoms, 64 k-points): 38 s on 16 vCPUs (Intel Xeon).", "r²SCAN single point with band energies, 2 runs (40 atoms, 18 k-points): 20 s (bands at 11 k-points) and 56 s (bands at 49 k-points) on 16 vCPUs (AMD EPYC).", "r²SCAN single point with band energies (40 atoms, 18 k-points, bands at 2 k-points): 29 s on 4 vCPUs (AMD EPYC).", "r²SCAN+SOC single point with band energies (40 atoms, 18 k-points, with a search for the band edges over many further k-points): 1.8 min on 16 vCPUs (AMD EPYC).", "Together these used 51 vCPU-hours."]}}